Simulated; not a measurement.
{"formula": "Rb2LiRhBr6", "space_group": "P-3m1", "property": "orbital make-up of the electronic states", "method": {"name": "r²SCAN+rVV10, with Löwdin's projections of the states", "program": "our DFT code", "known_error": "In our tests on 61 crystals, our DFT code and VASP agreed within 0.05 eV on a centre and 1 point on a share nine times in ten, but another choice of orbitals often changes a share by 10 to 60% of itself, and typically moves a centre by 0.1 eV, or by 0.3 for an early metal's d and 0.7 for a metal's p."}, "notes": ["Our DFT code projects the states on free atoms' orbitals, made orthogonal by Löwdin's method, and our own script averages over energy, so counts and shares are approximate.", "A shell's centre is the mean energy of the middle 80% of its filled states, over all its element's atoms, and its marks are the means around their 10% and 90% points. Its count includes its share of the bonds, so a formally empty shell has one too.", "Energies are from the valence-band top, and states are counted down to −12 eV, or −17 for Rb 4p and Br 4p. A shell may have gaps between its marks, so its centre is a mean and needn't be a level. Weight in a distant band can pull a mark far out, and the centre too.", "The shares of the highest filled and the lowest empty state are means over any states that are degenerate with them. Those within 0.3 eV can differ, since a flatter band nearby can outweigh that state.", "The rest of the states lies in shells that aren't named, such as most elements' outer s, or in no orbital, as between the atoms. Most metals' empty p shells aren't projected on, so their neighbours' counts and shares take in part of that weight.", "These states are calculated without spin–orbit coupling, which would split Br 4p and Rb 4p.", "The remaining notes are on the crystal's structure and ground state.", "The crystal lies 6 meV per atom above another structure of this formula, one from our own calculations in space group Pnnm.", "In our tests on compounds of Rh, Ir, Pd, Pt or Au with oxygen or a halogen, the gap in r²SCAN+rVV10 was typically 30 to 50% narrower than HSE06's, which may itself be too wide."], "structure": {"cell": {"a": 7.266, "c": 6.295}, "sites": [["Rb", "2d", "1/3", "2/3", 0.2701], ["Li", "1a", 0, 0, 0], ["Rh", "1b", 0, 0, 0.5], ["Br", "6i", 0.1623, 0.8377, 0.7295]], "relaxed_in": "r²SCAN+rVV10", "starting_structure": "a calculated one, made by putting other elements into a structure from the Materials Project or the Crystallography Open Database and relaxing it with the learned potential PET-OMat"}, "values": {"filled_shells": {"Rb 4p": {"electrons_per_atom": 6.0, "centre_eV": -9.84, "lower_mark_eV": -9.9, "upper_mark_eV": -9.8}, "Rh 4d": {"electrons_per_atom": 7.8, "centre_eV": -1.93, "lower_mark_eV": -3.8, "upper_mark_eV": -0.1}, "Br 4p": {"electrons_per_atom": 5.5, "centre_eV": -2.06, "lower_mark_eV": -3.8, "upper_mark_eV": -0.6}}, "shares_within_0.3_eV_of_the_valence_band_top_percent": {"Rh 4d": 55, "Br 4p": 44, "the rest": 1}, "shares_within_0.3_eV_of_the_conduction_band_bottom_percent": {"Rh 4d": 49, "Br 4p": 43, "the rest": 8}, "shares_of_the_highest_filled_state_percent": {"Rh 4d": 55, "Br 4p": 45, "the rest": 1}, "shares_of_the_lowest_empty_state_percent": {"Rh 4d": 51, "Br 4p": 40, "the rest": 9}}, "ground_state": {"method": "r²SCAN+rVV10", "program": "our DFT code", "energy_above_hull_meV_per_atom": 6, "magnetic_order": "none"}, "notes_on_the_results": {"notes": ["The highest energy at which Rb 4p holds most of the states is −9.75 eV, and the next band begins 5.15 eV above that."]}, "run_times": {"this_property": ["Our DFT code, r²SCAN+rVV10 single point with density of states (10 atoms, 4×4×4 k-mesh, 9×9×9 k-mesh for the density of states): 21 s on 16 vCPUs (Intel Xeon)."]}}